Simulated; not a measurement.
{"material": "amorphous MgAl₂O₄", "defect": "C in place of O", "method": "These results are calculated by density functional theory, in the hybrid HSE06 unless a key names another functional. The film is modelled by 6 periodic cells, with no surface, which were chosen from 8 for a low energy and a wide gap. First the learned potential PET-MAD-S 1.6 quenched them from the melt at about 60 K/ps, with springs to keep hot anions from pairing. r²SCAN then aged each by keeping whichever of over 100 local disturbances lowered it, and r²SCAN+rVV10 relaxed it to zero stress. Plain r²SCAN then relaxed its atoms once more. Each site is a random O atom of a cell. The film only relaxes about the defect, and isn't melted or annealed with it, so an impurity that was there during growth may be bonded otherwise. Our plane-wave PAW DFT code relaxed each charge at fixed volume and spin, first in r²SCAN (500 eV) from distorted starts and from the neighbouring charges' structures, and then in HSE06 (450 eV) from the best of those, at the k-point (¼, ¼, ¼), with Γ too for the band edges. Spin–orbit coupling and zero-point motion are left out. Charged cells have Kumagai and Oba's correction, and vertical levels that of Gake et al., both in our own code, with the film's dielectric constants from perturbation theory in r²SCAN, at Γ in one to three of its cells.", "known_error": "In our tests, mostly on vacancies, H and main-group guests in oxides and nitrides, a site's thermodynamic level in HSE06 moved by 0.05 eV in VASP at the same structures (root mean square), by 0.2 in a cell four times as large, and by 0.2 with 60% more starts, which moved a mean of six sites by 0.1. Most hardly moved, and a few by 1 eV or more. Those starts moved HSE06's vertical levels by 0.4 eV, and formation energies in both HSE06 and r²SCAN by 0.2, apart from two sites in Si₃N₄. Where we compared them, HSE06's gaps of such cells lay from about 1.5 eV under measured ones (SiO₂ and AlN) to about 1 over (Nb₂O₅), so whether a level near an edge is in a real film's gap isn't settled.", "check_against_measurements": "In HSE06, eleven vertical levels in amorphous oxides were 0.9 eV from measured absorption, photoemission and detrapping energies (root mean square), which misses our bar of 0.6, though an absorption also has the attraction that these leave out. The error in a change was 1.2 eV, against 2.1 for predicting none. HSE06's thermodynamic levels in two silicate glasses failed against redox potentials in melts: under 80% of pairs were in order, and changes were worse than predicting none. A melt compensates each charge and these cells don't, and the errors follow the defect's charge, by about 1 eV for each unit.", "definitions": "A level is the Fermi level at which two relaxed charges are equal in energy, whatever barrier lies between them. A vertical level keeps the atoms of its first charge, and has no attraction between electron and hole. Each method's edges are its own highest filled and lowest empty levels of the same cell with nothing added. They can be tail states, and they and the film's own traps can lie on the miscoordinated atoms that a fast quench leaves. U is the level at which a charge gains an electron less that at which it loses one. It is given only at sites where every carrier is on or beside the defect, so its mean needn't be the difference of the mean levels. A carrier counts as spread if under about half of it lies in a sphere of 15 atoms' volume. So small a cell can't hold a shallow, hydrogen-like state. A state with no unpaired electron is spin-restricted. Each method has its own state of each charge, which is the lowest that it found, except that one with a spread carrier has to be 0.7 eV lower to count, and one with a carrier trapped elsewhere 0.5 eV. Charges that weren't tried can be lower, as the film itself can trap further carriers. A bond is any contact within 0.45 Å of the covalent radii's sum that no third atom bridges at over 80°. Formation energies have the Fermi level at the method's own valence edge, and exchange atoms with graphite and O₂ molecules. They leave out what the glass itself gained, where undoing the defect shows a gain. An atom's spin or share is that in its Voronoi cell.", "charges_tried": ["+2", "+1", "0", "−1", "−2"], "site": "1 of 6", "place_angstrom": [6.29, 2.11, 3.04], "bonds_of_the_O_that_was_there_in_r2scan": "Al at 1.80, Al at 1.85, Mg at 2.03 Å", "the_host_cells_atoms_by_number_of_bonds_in_r2scan": {"Al": {"4": 15, "5": 14, "6": 1}, "Mg": {"4": 8, "5": 6, "6": 1}, "O": {"2": 1, "3": 34, "4": 25}}, "structure_before_relaxing_made_from_the_r2scan_host": {"lattice_angstrom": [[10.447, 0.019, -0.04], [0.021, 10.266, 0.181], [-0.04, 0.179, 10.483]], "positions_angstrom": {"Al1": [1.26, 9.81, 3.85], "Al2": [0.5, 5.47, 6.06], "Al3": [0.88, 9.59, 0.73], "Al4": [9.5, 1.02, 5.87], "Al5": [7.28, 7.59, 9.92], "Al6": [8.82, 6.41, 8.09], "Al7": [5.81, 3.59, 3.94], "Al8": [3.01, 1.25, 1.59], "Al9": [2.69, 9.31, 6.82], "Al10": [2.61, 4.46, 4.42], "Al11": [8.78, 2.96, 1.05], "Al12": [8.59, 1.31, 3.38], "Al13": [6.08, 1.05, 8.55], "Al14": [-0.02, 8.35, 6.32], "Al15": [10.11, 1.51, 8.99], "Al16": [6.67, 5.59, 6.21], "Al17": [2.53, 4.34, 1.5], "Al18": [4.44, 6.99, 9.82], "Al19": [10.18, 4.74, 2.85], "Al20": [4.85, 5.85, 2.76], "Al21": [2.59, 7.57, 1.63], "Al22": [6.97, 7.8, 2.28], "Al23": [10.04, 7.88, 3.13], "Al24": [8.16, 9.79, 7.99], "Al25": [4.93, 3.29, 6.98], "Al26": [8.31, 9.95, 0.69], "Al27": [6.52, 5.01, 0.51], "Al28": [3.02, 1.26, 8.93], "Al29": [1.56, 2.87, 6.96], "Al30": [5.95, 0.3, 2.87], "Mg31": [8.68, 3.75, 5.47], "Mg32": [3.55, 6.3, 6.71], "Mg33": [9.9, 6.55, 0.6], "Mg34": [7.75, 8.5, 5.01], "Mg35": [5.0, 9.57, 0.45], "Mg36": [0.29, 4.43, 9.39], "Mg37": [1.4, 7.34, 9.02], "Mg38": [5.56, 8.5, 7.25], "Mg39": [3.33, 4.59, 9.17], "Mg40": [4.09, 8.54, 4.29], "Mg41": [5.49, 2.54, 1.22], "Mg42": [0.75, 2.35, 4.04], "Mg43": [7.63, 3.83, 8.84], "Mg44": [6.4, 1.0, 5.35], "Mg45": [3.48, 1.31, 4.71], "O46": [8.1, 4.94, 7.19], "O47": [8.33, 7.61, 3.38], "O48": [1.29, 7.9, 0.38], "O49": [3.16, 6.56, 8.63], "O50": [5.9, 4.55, 2.19], "O51": [6.51, 10.25, 7.29], "O52": [3.9, 7.97, 0.52], "O53": [0.26, 6.43, 2.46], "O54": [2.41, 2.96, 5.32], "O55": [3.41, 2.98, 7.92], "O56": [8.26, 8.09, 8.47], "O57": [1.31, 1.8, 8.44], "O58": [5.7, 8.05, 9.17], "O59": [10.15, 0.65, 4.17], "O60": [3.54, 2.92, 1.36], "O61": [8.13, 1.91, 5.16], "O62": [8.53, 8.11, 0.65], "O63": [0.98, 4.48, 7.48], "O64": [10.07, 4.85, 4.65], "O65": [2.24, 0.46, 0.18], "O66": [4.96, 10.26, 4.51], "O67": [8.47, 1.17, 1.51], "O68": [6.98, 4.56, 4.82], "O69": [6.47, 6.74, 0.97], "O70": [3.47, 0.06, 7.75], "O71": [7.61, 5.84, 9.54], "O72": [6.65, 9.45, 1.67], "O73": [9.95, 10.44, 10.28], "O74": [6.72, 7.32, 6.18], "O75": [9.02, 9.45, 6.33], "O76": [9.4, 4.67, 1.2], "O77": [1.54, 4.07, 2.99], "O78": [4.29, 4.69, 4.03], "O79": [7.11, 3.31, 0.3], "O80": [9.12, 1.01, 7.67], "O81": [9.45, 2.94, 2.91], "O82": [1.84, 4.65, 10.42], "O83": [4.72, 1.17, 9.65], "O84": [0.08, 2.43, 6.05], "O85": [3.9, 8.13, 6.25], "O86": [7.34, 0.18, 9.45], "O87": [1.24, 8.59, 7.5], "O88": [9.44, 2.98, 9.72], "O89": [2.2, 10.16, 5.4], "O90": [4.61, 0.6, 1.73], "O91": [6.28, 2.67, 7.94], "O92": [7.46, 10.18, 4.02], "O93": [10.21, 6.29, 9.2], "O94": [5.47, 7.4, 3.31], "O95": [2.14, 5.79, 5.45], "O96": [2.59, 8.63, 3.02], "O97": [5.09, 2.52, 5.4], "O98": [3.23, 5.92, 1.98], "O99": [0.41, 8.31, 4.65], "O100": [2.06, 1.15, 3.04], "O101": [4.9, 5.28, 10.12], "O102": [0.18, 9.35, 2.34], "O103": [5.09, 5.05, 6.88], "O104": [9.89, 6.76, 6.63], "C105": [6.29, 2.11, 3.04]}}, "gap_in_hse06_ev": 5.34, "gap_in_r2scan_ev": 4.27, "levels": [{"charges": "+2/+1", "above_valence_edge_in_hse06_ev": 3.04, "below_conduction_edge_in_hse06_ev": 2.3, "above_valence_edge_in_r2scan_ev": 2.05}, {"charges": "+1/0", "above_valence_edge_in_hse06_ev": 2.62, "below_conduction_edge_in_hse06_ev": 2.72, "above_valence_edge_in_r2scan_ev": 1.67}, {"charges": "0/−1", "above_valence_edge_in_hse06_ev": 3.42, "below_conduction_edge_in_hse06_ev": 1.92, "above_valence_edge_in_r2scan_ev": 2.7}, {"charges": "−1/−2", "above_valence_edge_in_hse06_ev": 3.96, "below_conduction_edge_in_hse06_ev": 1.38, "above_valence_edge_in_r2scan_ev": 3.28}, {"charges": "+2/0", "above_valence_edge_in_hse06_ev": 2.83, "below_conduction_edge_in_hse06_ev": 2.51, "above_valence_edge_in_r2scan_ev": 1.86}], "vertical_levels": [{"from_charge": "+2", "to_charge": "+1", "above_valence_edge_in_hse06_ev": 4.85, "below_conduction_edge_in_hse06_ev": 0.49}, {"from_charge": "+1", "to_charge": "+2", "above_valence_edge_in_hse06_ev": 1.02, "below_conduction_edge_in_hse06_ev": 4.32}, {"from_charge": "+1", "to_charge": "0", "above_valence_edge_in_hse06_ev": 5.45, "below_conduction_edge_in_hse06_ev": -0.11, "notes_on_hse06": ["Here it lies within the conduction band."]}, {"from_charge": "0", "to_charge": "+1", "above_valence_edge_in_hse06_ev": 0.49, "below_conduction_edge_in_hse06_ev": 4.85}, {"from_charge": "0", "to_charge": "−1", "above_valence_edge_in_hse06_ev": 5.06, "below_conduction_edge_in_hse06_ev": 0.28}, {"from_charge": "−1", "to_charge": "0", "above_valence_edge_in_hse06_ev": 1.35, "below_conduction_edge_in_hse06_ev": 3.99}, {"from_charge": "−1", "to_charge": "−2", "above_valence_edge_in_hse06_ev": 5.38, "below_conduction_edge_in_hse06_ev": -0.04, "notes_on_hse06": ["Here it lies within the conduction band."]}, {"from_charge": "−2", "to_charge": "−1", "above_valence_edge_in_hse06_ev": 2.55, "below_conduction_edge_in_hse06_ev": 2.79}], "u_by_charge_in_hse06_ev": {"+1": -0.42, "0": 0.8, "−1": 0.54}, "states_in_hse06": [{"charge": "+2", "unpaired_electrons": 0, "carriers": "on or beside the defect", "lowest_of_the_charges_tried_at_fermi_levels": "below 2.83 eV", "formation_energy_in_r2scan_ev": 5.25, "correction_included_in_hse06_ev": 0.71, "bonds_of_the_added_C": "O at 1.31, Al at 1.96, Mg at 2.15 Å", "new_bonds_between_anions": ["O50–C105 at 1.31 Å"], "other_minima": [{"uncorrected_energy_over_this_in_hse06_ev": 0.39, "unpaired_electrons": 0}, {"uncorrected_energy_over_this_in_hse06_ev": 0.42, "unpaired_electrons": 2}], "unpaired_electrons_tried_in_either_method": [0, 2], "starts": {"HSE06": 3, "r²SCAN": 14}, "largest_force_ev_per_angstrom": 0.028, "relaxed_positions_of_atoms_that_moved_over_0.15_angstrom": {"Al7": [5.54, 3.83, 4.5], "Al16": [6.7, 5.62, 6.37], "Al20": [5.0, 6.15, 2.68], "Al22": [7.23, 7.79, 2.12], "Al25": [4.93, 3.26, 7.18], "Al30": [5.76, -0.39, 2.89], "Mg40": [3.84, 8.6, 4.45], "Mg41": [5.56, 2.1, 0.86], "O55": [3.42, 2.96, 8.07], "O68": [6.98, 4.66, 4.94], "O69": [6.32, 6.55, 1.29], "O72": [6.68, 9.38, 1.52], "O78": [4.32, 5.1, 4.16], "O90": [4.63, 0.43, 1.78], "O92": [7.35, 10.18, 3.91], "O94": [5.51, 7.83, 3.31], "O97": [5.05, 2.5, 5.58], "C105": [5.84, 3.25, 2.66]}}, {"charge": "+1", "unpaired_electrons": 1, "carriers": "on or beside the defect", "formation_energy_in_r2scan_ev": 7.31, "correction_included_in_hse06_ev": 0.18, "bonds_of_the_added_C": "O at 1.49, Al at 1.91, Mg at 2.20, Al at 2.37 Å", "new_bonds_between_anions": ["O50–C105 at 1.49 Å"], "atoms_with_most_spin": [{"atom": "C105", "spin": 0.74}, {"atom": "O50", "spin": 0.11, "from_the_added_atom_angstrom": 1.5, "bonds": "C at 1.49, Al at 1.96, Al at 2.01, Mg at 2.30 Å"}], "other_minima": [{"uncorrected_energy_over_this_in_hse06_ev": 0.75, "unpaired_electrons": 3}], "unpaired_electrons_tried_in_either_method": [1, 3], "starts": {"HSE06": 2, "r²SCAN": 15}, "largest_force_ev_per_angstrom": 0.019, "relaxed_positions_of_atoms_that_moved_over_0.15_angstrom": {"Al7": [5.66, 3.67, 4.42], "Al20": [5.03, 5.86, 2.69], "Al25": [4.93, 3.31, 7.18], "Al30": [5.91, 0.42, 2.73], "Mg41": [5.31, 2.35, 0.73], "O50": [5.84, 4.11, 2.1], "O60": [3.4, 2.86, 1.09], "O62": [8.36, 8.02, 0.72], "O66": [4.95, 10.41, 4.42], "O68": [6.97, 4.68, 4.92], "O69": [6.33, 6.41, 1.35], "O78": [4.35, 4.84, 4.09], "O82": [1.8, 4.87, 10.44], "O92": [7.39, 10.35, 3.94], "O97": [5.07, 2.49, 5.62], "C105": [6.01, 2.79, 2.77]}}, {"charge": "0", "unpaired_electrons": 2, "carriers": "on or beside the defect", "lowest_of_the_charges_tried_at_fermi_levels": "above 2.83 eV and below 3.42 eV", "formation_energy_in_r2scan_ev": 8.98, "bonds_of_the_added_C": "Al at 1.94, Al at 1.98, Mg at 2.27, Mg at 2.60 Å", "atoms_with_most_spin": [{"atom": "C105", "spin": 1.49}], "unpaired_electrons_tried_in_either_method": [0, 2], "starts": {"HSE06": 2, "r²SCAN": 16}, "largest_force_ev_per_angstrom": 0.02, "relaxed_positions_of_atoms_that_moved_over_0.15_angstrom": {"Al7": [5.81, 3.77, 3.94], "Mg41": [5.42, 2.26, 0.87], "O50": [5.97, 4.75, 2.29], "O90": [4.54, 0.44, 1.7]}}, {"charge": "−1", "unpaired_electrons": 1, "carriers": "on or beside the defect", "lowest_of_the_charges_tried_at_fermi_levels": "above 3.42 eV and below 3.96 eV", "formation_energy_in_r2scan_ev": 11.67, "correction_included_in_hse06_ev": 0.21, "bonds_of_the_added_C": "Al at 1.94, Al at 2.00, Al at 2.09, Mg at 2.31, Al at 2.33 Å", "atoms_with_most_spin": [{"atom": "C105", "spin": 0.69}], "other_minima": [{"uncorrected_energy_over_this_in_hse06_ev": 0.06, "unpaired_electrons": 1}], "unpaired_electrons_tried_in_either_method": [1], "starts": {"HSE06": 2, "r²SCAN": 17}, "largest_force_ev_per_angstrom": 0.029, "relaxed_positions_of_atoms_that_moved_over_0.15_angstrom": {"Al11": [8.18, 2.93, 1.69], "Al12": [8.6, 1.17, 3.45], "Mg31": [8.69, 3.64, 5.22], "Mg33": [9.5, 6.27, 0.62], "Mg41": [5.36, 2.34, 0.94], "O46": [8.02, 5.04, 7.33], "O50": [5.93, 4.73, 2.24], "O53": [0.15, 6.35, 2.33], "O61": [8.12, 1.78, 5.24], "O67": [8.68, 1.13, 1.57], "O71": [7.7, 5.89, 9.74], "O76": [8.98, 4.56, 1.52], "O80": [9.21, 0.85, 7.65], "O81": [9.46, 2.91, 3.24], "O88": [9.45, 3.07, 9.35], "C105": [6.6, 2.25, 2.89]}}, {"charge": "−2", "unpaired_electrons": 0, "lowest_of_the_charges_tried_at_fermi_levels": "above 3.96 eV", "formation_energy_in_r2scan_ev": 14.96, "correction_included_in_hse06_ev": 0.87, "bonds_of_the_added_C": "Al at 1.91, Al at 1.95, Al at 2.03, Al at 2.12, Mg at 2.12 Å", "unpaired_electrons_tried_in_either_method": [0], "starts": {"HSE06": 2, "r²SCAN": 9}, "largest_force_ev_per_angstrom": 0.018, "relaxed_positions_of_atoms_that_moved_over_0.15_angstrom": {"Al11": [8.1, 2.92, 1.7], "Al12": [8.46, 1.23, 3.51], "Mg31": [8.67, 3.62, 5.17], "Mg33": [9.47, 6.25, 0.62], "O46": [8.0, 5.05, 7.36], "O50": [5.85, 4.71, 2.14], "O53": [0.14, 6.33, 2.32], "O61": [8.15, 1.77, 5.36], "O67": [8.69, 1.16, 1.58], "O71": [7.73, 5.94, 9.75], "O76": [8.95, 4.54, 1.53], "O79": [6.97, 3.34, 0.23], "O80": [9.29, 0.8, 7.67], "O81": [9.46, 2.94, 3.3], "O88": [9.46, 3.07, 9.32], "O92": [7.42, 10.02, 4.08], "C105": [6.68, 2.22, 2.96]}}]}